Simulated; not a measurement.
{"formula": "Mg2(OH)3Cl", "space_group": "Pnma", "property": "refractive index and optical absorption", "method": {"name": "r²SCAN by independent particles, moved to HSE06's gap, without excitons, local fields, phonons or spin–orbit coupling", "program": "dft", "known_error": "In our tests on 54 crystals with direct gaps over 1.2 eV, it missed the refractive index measured below the gap by 3% on average, while Abbe numbers were about a quarter too high, and absorption near the edge was often only half the measured."}, "notes": ["The onsets share the error of HSE06's gap. In our tests on 19 crystals other than halides to which it gave over 6 eV, HSE06 missed the measured gap, mostly an edge of absorption, by 0.65 eV on average, and was usually too narrow.", "The remaining notes are on the crystal's structure and ground state.", "The gap in r²SCAN is typically 20 to 30% too narrow, by our tests."], "structure": {"cell": {"a": 6.229, "b": 6.881, "c": 9.184}, "sites": [["Mg", "4a", 0, 0, 0], ["Mg", "4c", 0.2027, 0.25, 0.2433], ["O", "4c", 0.1793, 0.25, 0.0182], ["O", "8d", 0.0498, 0.5561, 0.7833], ["H", "4c", 0.3161, 0.25, 0.9694], ["H", "8d", 0.066, 0.0553, 0.7208], ["Cl", "4c", 0.1864, 0.25, 0.5361]], "relaxed_in": "r²SCAN", "starting_structure": "a guess, made by putting other elements into another crystal's structure, and relaxing or resizing it with learned potentials"}, "values": {"refractive_index_at_long_wavelengths": 1.58, "electronic_permittivity": 2.48, "refractive_index_at_589_nm": 1.59, "refractive_index_at_589_nm_by_polarisation": {"along a": 1.59, "along b": 1.58, "along c": 1.59}, "birefringence_at_long_wavelengths": 0.009, "birefringence_at_589_nm": 0.01, "abbe_number": 64, "onset_of_direct_absorption_at_1_per_μm_eV": 6.94, "onset_above_band_gap_eV": 0.09, "onset_of_direct_absorption_at_10_per_μm_eV": 7.57, "direct_absorption_at_589_nm_per_μm": 0, "efficiency_of_an_ideal_solar_cell_0.5_μm_thick_by_direct_absorption_percent": 0.0}, "ground_state": {"method": "r²SCAN", "program": "dft", "energy_above_hull_meV_per_atom": 0, "magnetic_order": "none"}, "notes_on_the_results": {"notes": ["Every transition is moved up by 1.05 eV, which makes the least direct gap 6.85 eV, as in HSE06. That is also its band gap, to within 0.02 eV.", "The transition across r²SCAN's least direct gap, at Γ, is weak: its Kane energy 2|p|²/m is 0.03 eV, as a mean over polarisations (0.00 along a, 0.10 along b and 0.00 along c). The first transition at that point whose mean Kane energy is 1 eV or more lies 0.08 eV higher.", "Some polarisation reaches 1 per μm at 6.92 eV, and at 7.20 eV all of them do, a spread of 0.28 eV. By axis, it is first reached at 6.92 eV along a, 7.20 eV along b and 6.94 eV along c.", "Up to 14 eV, the mean ε₂, smoothed by 0.1 eV, has peaks of 3.6 at 11.3 eV and 4.0 at 12.9 eV."]}, "run_times": {"this_property": ["HSE06 single point with band energies (36 atoms, 18 k-points, bands at 7 k-points): 26 s on 16 vCPUs (Intel Xeon).", "r²SCAN single point with independent-particle optics (36 atoms, 54 k-points, 194 bands, k·p interpolation between the k-points): 2.9 min on 4 vCPUs (Intel Xeon).", "r²SCAN single point with independent-particle optics (36 atoms, 54 k-points, 1 k-point for the optics, 66 empty bands): 23 s on 4 vCPUs (AMD EPYC).", "Together these used 20 vCPU-minutes."]}}